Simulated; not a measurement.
{"formula": "ZnUF6", "space_group": "C2/m", "property": "electric field gradients and quadrupole couplings", "method": {"name": "r²SCAN+U (U = 1 eV on uranium)", "program": "dft", "known_error": "In our tests on 74 crystals, none a known magnet or with a U, 83 quadrupole couplings lay typically 10% from the measured ones, but small ones can be far off, and in four salts with nearly degenerate d orbitals Fe's Mössbauer splittings were mostly 1.6 to 3 times too large."}, "notes": ["The gradients are for atoms at rest. Vzz is the tensor's principal value of largest size. A coupling is the size of eQVzz/h, for the isotope's tabulated quadrupole moment Q (Stone, IAEA, INDC(NDS)-0833, 2021). A site's number counts its element's sites in the structure's order.", "Spin–orbit coupling is left out, which can move the gradients at and beside U. In our tests it moved some heavy elements' by next to nothing, and Bi's in Bi₂Se₃ by over half.", "The gradients are those of the magnetic state, whose order, uneven filling of the orbitals or slight distortion can give a site a gradient or an asymmetry that the structure's symmetry forbids. Where it makes a site's atoms differ, the largest is given. An NQR line leaves out the hyperfine field of that order, which would split it.", "The remaining notes are on the crystal's structure and ground state.", "The ground state's moments on uranium are the spins alone, without the orbital moments that spin–orbit coupling brings. The real moments on uranium, and their order, may be quite different, or they may vanish.", "In our tests on UO₂, CeO₂ and CeF₃, the gap in r²SCAN+U was about 1 to 3 eV too narrow (against the measured gaps in Chen and Kaltsoyannis, J. Phys. Chem. C 126, 11426, 2022; Lukens et al., Chemical Science, 2023; and Itoh et al., Journal of Luminescence, 2009).", "With spin–orbit coupling a gap in r²SCAN+U is usually too narrow, so it needn't be nearer the real one than the gap without.", "r²SCAN+U can choose the wrong magnetic order, or give one to a crystal that really has none."], "caution": "The crystal's structure or ground state is in some doubt; see the notes after the results.", "values": {"sites": {"Zn": {"Vzz_1e21_V_per_m2": 0.133, "asymmetry": 0.07, "Vzz_axis": "at 49° to its shortest bond (to F)", "isotope": "67Zn", "quadrupole_coupling_size_MHz": 0.393, "highest_NQR_line_MHz": 0.118}, "U": {"Vzz_1e21_V_per_m2": null}, "F1": {"Vzz_1e21_V_per_m2": 6.71, "asymmetry": 0.21}, "F2": {"Vzz_1e21_V_per_m2": 7.15, "asymmetry": 0.07}}}, "structure": {"cell": {"a": 9.845, "b": 5.903, "c": 5.759, "beta": 124.2}, "sites": [["Zn", "2a", 0, 0, 0], ["U", "2d", 0, 0.5, 0.5], ["F", "4i", 0.237, 0, 0.3308], ["F", "8j", 0.0505, 0.2417, 0.8115]], "relaxed_in": "r²SCAN+U (U = 1 eV on uranium)", "starting_structure": "a calculated one from the Alexandria database"}, "ground_state": {"method": "r²SCAN+U", "program": "dft", "energy_above_hull_meV_per_atom": 63, "magnetic_order": "ferromagnetic", "kind_of_order_is_decided_in_this_method": false}, "notes_on_the_results": {"notes": ["In 10²¹ V/m², Vzz comes out as +1.68 (asymmetry 0.73) at U. That isn't given as a value, since the f shell may be partly filled, and this calculation can't be relied on for which of its orbitals are filled.", "The remaining notes are on the crystal's structure and ground state.", "The crystal's relaxation moved far from the starting structure.", "The crystal's relaxation began in space group Fm-3m with 8 atoms in the primitive cell, and didn't keep that symmetry.", "The magnetic order is undecided, since the lowest states are too close to rank with confidence.", "The gap depends on the order: in r²SCAN+U and on the same k-points, another state, with opposed spins and no net moment, has a gap that is 0.07 eV wider.", "The electrons with a U may settle in several states, and this is the lowest that a search found in this cell. An order of f orbitals can distort a crystal far more here than it really does."]}, "run_times": {"this_property": ["r²SCAN+U single point with electric field gradients (8 atoms, 336 k-points, spin-polarised): 21 s on 16 vCPUs (Intel Xeon)."]}}